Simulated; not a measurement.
{"formula": "CuMn2Br6", "space_group": "Ibam", "property": "orbital make-up of the electronic states", "method": {"name": "r²SCAN+U+rVV10 (U = 1.7 eV on Mn), with Löwdin's projections of the states", "program": "our DFT code", "known_error": "In our tests on eleven compounds of Cr to Ni, VASP's U, which acts on other orbitals than our DFT code's, gave the d states 1 to 9 points more of the valence edge, in one made the lowest empty state another band's, and moved the d states' centre up by up to 0.4 eV and the anion's p down by up to 0.6 in the five where those were compared, while another choice of orbitals often changes a share by 10 to 60% of itself."}, "notes": ["Our DFT code projects the states on free atoms' orbitals, made orthogonal by Löwdin's method, and our own script averages over energy, so counts and shares are approximate.", "A shell's centre is the mean energy of the middle 80% of its filled states, over all its element's atoms, and its marks are the means around their 10% and 90% points. Its count includes its share of the bonds, so a formally empty shell has one too.", "Energies are from the valence-band top, and states are counted down to −12 eV, or −17 for Br 4p. A shell may have gaps between its marks, so its centre is a mean and needn't be a level. Weight in a distant band can pull a mark far out, and the centre too.", "The U lowers the filled states of the shell that it acts on and raises the empty ones, so these figures depend on its size.", "The shares of the highest filled and the lowest empty state are means over any states that are degenerate with them. Those within 0.3 eV can differ, since a flatter band nearby can outweigh that state.", "The rest of the states lies in shells that aren't named, such as most elements' outer s, or in no orbital, as between the atoms. Most metals' empty p shells aren't projected on, so their neighbours' counts and shares take in part of that weight.", "These states are calculated without spin–orbit coupling, which would split Br 4p.", "The remaining notes are on the crystal's structure and ground state.", "r²SCAN binds monovalent Cu in halides too weakly against divalent Cu and the metal, by 0.3 to 0.5 eV for each Cu atom in our tests against measurement. So it makes the real CuCl, CuBr and CuI unstable, and halides with less Cu too stable.", "r²SCAN+U+rVV10 can choose the wrong magnetic order, or give one to a crystal that really has none."], "caution": "The crystal's structure or ground state is in some doubt; see the notes after the results.", "values": {"filled_shells": {"Cu 3d": {"electrons_per_atom": 9.5, "centre_eV": -2.08, "lower_mark_eV": -3.6, "upper_mark_eV": -0.6}, "Mn 3d": {"electrons_per_atom": 5.2, "centre_eV": -3.3, "lower_mark_eV": -4.1, "upper_mark_eV": -1.1}, "Br 4p": {"electrons_per_atom": 5.5, "centre_eV": -2.08, "lower_mark_eV": -4.0, "upper_mark_eV": -0.6}}, "shares_within_0.3_eV_of_the_valence_band_top_percent": {"Br 4p": 70, "Cu 3d": 21, "Mn 3d": 8, "the rest": 1}, "shares_within_0.3_eV_of_the_conduction_band_bottom_percent": {"Br 4p": 50, "Cu 3d": 44, "Mn 3d": 3, "the rest": 3}, "shares_of_the_highest_filled_state_percent": {"Br 4p": 74, "Cu 3d": 16, "Mn 3d": 9, "the rest": 1}, "shares_of_the_lowest_empty_state_percent": {"Cu 3d": 48, "Br 4p": 46, "Mn 3d": 2, "the rest": 4}}, "structure": {"cell": {"a": 6.631, "b": 13.614, "c": 11.873}, "sites": [["Cu", "4a", 0, 0, 0.25], ["Mn", "8j", 0.0857, 0.1796, 0], ["Br", "8j", 0.2138, 0.355, 0], ["Br", "16k", 0.2434, 0.1117, 0.1753]], "relaxed_in": "r²SCAN+U+rVV10 (U = 1.7 eV on Mn)", "starting_structure": "a calculated one from the Alexandria database"}, "ground_state": {"method": "r²SCAN+U+rVV10", "program": "our DFT code", "energy_above_hull_meV_per_atom": 106, "magnetic_order": "antiferromagnetic"}, "notes_on_the_results": {"notes": ["The remaining notes are on the crystal's structure and ground state.", "The crystal's relaxation moved far from the starting structure.", "The crystal's relaxation began in space group C2/c with 18 atoms in the primitive cell, and ended within 0.03 Å of the higher symmetry of space group Ibam.", "The crystal has moments on Cu, which has no U, and in our tests on such compounds the gap in r²SCAN+U+rVV10 was typically a third of HSE06's."]}, "run_times": {"this_property": ["Our DFT code, r²SCAN+U+rVV10 single point with density of states (36 atoms, 45 k-points, 180-point k-mesh for the density of states, spin-polarised): 7.3 min on 16 vCPUs (Intel Xeon)."]}}